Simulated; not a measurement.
{"formula": "GeO2", "space_group": "P3_121", "property": "relaxed structure and ground state", "method": {"name": "LDA", "program": "dft", "in_general": "The crystal is relaxed with density functional theory in a plane-wave PAW code, using LDA, the local density approximation, with spin. DFT starts from a learned potential's guess (PET-MAD or PET-OMat) where that lies near the starting structure, and from the starting structure too where the guess goes far. A few collinear magnetic orders are tried wherever a moment survives, and the relaxation keeps the starting symmetry unless such an order lowers it. All this is at 0 K, for perfectly ordered crystals, without zero-point energy, spin–orbit coupling, a Hubbard U or long-range dispersion forces.", "caveats": ["Its PAW files were made for PBE, and in tests two programs' LDA formation energies typically differed by 0.01 eV per atom, and by 0.02 in oxides."]}, "values": {"volume_Å3_per_atom": 12.92, "density_g_per_cm3": 4.48, "formation_energy_eV_per_atom": -1.88, "band_gap_eV": 3.49, "least_direct_gap_eV": 3.54, "magnetic_order": "none"}, "structure": {"cell": {"a": 4.889, "c": 5.616}, "sites": [["Ge", "3a", 0.4459, 0, "1/3"], ["O", "6c", 0.0801, 0.6887, 0.4181]], "relaxed_in": "LDA", "starting_structure": "a measured one from the Crystallography Open Database", "before_relaxation": {"space_group": "P3_121", "cell": {"a": 4.989, "c": 5.653}, "sites": [["Ge", "3a", 0.4512, 0, "1/3"], ["O", "6c", 0.0952, 0.6978, 0.4238]]}}, "measured": ["Measured at 298 K: a = 4.989 Å and c = 5.653 Å (Lignie et al., Journal of Applied Crystallography, 2012; COD 2300365). The relaxed volume is 4.6% smaller. In the measured cell, the relaxed fractional coordinates put every atom within 0.08 Å of its measured place."], "notes_on_the_results": {"notes": ["Relaxed GeO₂: space group P3_121, 9 atoms in the primitive cell, 12.92 Å³ per atom, 4.48 g/cm³", "Neighbours: Ge has 4 O (2 at 1.74 and 2 at 1.75 Å) [GeO₄ tetrahedron, angles 105 to 114°]. O has 2 Ge at 1.74 and 1.75 Å (127° apart). The shortest Ge–Ge distance is 3.11 Å.", "Formation energy: −1.880 eV per atom, from Ge (space group Fd-3m) and O₂ molecules.", "Magnetism: no moments survive from a start with parallel spins.", "Band gap (LDA): 3.49 eV, indirect, from a point near k = (0.41, 0, 0.09) to Γ. The least direct gap is 3.54 eV, at Γ. Here k is in the reciprocal axes of the conventional cell."]}, "run_times": {"this_calculation": ["LDA single point, 2 runs (9 atoms): 5 s (100 k-points, spin-polarised) and 6 s (448 k-points) on 4 vCPUs (AMD EPYC).", "LDA relaxation (9 atoms, 100 k-points, 7 steps): 7 s on 4 vCPUs (AMD EPYC).", "LDA single point with band energies, 2 runs (9 atoms, 100 k-points): 4 s (bands at 14 k-points) and 7 s (bands at 75 k-points) on 4 vCPUs (AMD EPYC).", "Together these used 1.9 vCPU-minutes."]}}